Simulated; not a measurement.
{"formula": "BaMgGe", "space_group": "P2_13", "property": "refractive index and optical absorption", "method": {"name": "r²SCAN by independent particles, moved to HSE06's gap, without excitons, local fields, phonons or spin–orbit coupling", "program": "dft", "known_error": "In our tests on 54 crystals with direct gaps over 1.2 eV, it missed the refractive index measured below the gap by 3% on average, while Abbe numbers were about a quarter too high, and absorption near the edge was often only half the measured."}, "notes": ["Coordinates of k are in the reciprocal axes of the conventional cell."], "caution": "Some of these results are doubtful; see the notes after them.", "structure": {"cell": {"a": 7.267}, "sites": [["Ba", "4a", 0.0849, 0.0849, 0.0849], ["Mg", "4a", 0.3988, 0.3988, 0.3988], ["Ge", "4a", 0.8091, 0.8091, 0.8091]], "relaxed_in": "r²SCAN", "starting_structure": "a calculated one from the Alexandria database"}, "values": {"refractive_index_at_long_wavelengths": 3.78, "electronic_permittivity": 14.3, "refractive_index_at_589_nm": 4.19, "abbe_number": null, "onset_of_direct_absorption_at_1_per_μm_eV": 1.35, "onset_above_band_gap_eV": 0.53, "onset_of_direct_absorption_at_10_per_μm_eV": 1.41, "direct_absorption_at_589_nm_per_μm": 42, "efficiency_of_an_ideal_solar_cell_0.5_μm_thick_by_direct_absorption_percent": 16.6}, "ground_state": {"method": "r²SCAN", "program": "dft", "energy_above_hull_meV_per_atom": 79, "magnetic_order": "none"}, "notes_on_the_results": {"notes": ["Every transition is moved up by 0.16 eV, which makes the least direct gap 1.35 eV, as in HSE06. The band gap in HSE06 is 0.82 eV, and without phonons nothing is absorbed between the two.", "The transition across r²SCAN's least direct gap, at a point near k = (0.4, 0.4, 0), is weak: its Kane energy 2|p|²/m is 0.25 eV, as a mean over polarisations. The first transition at that point whose mean Kane energy is 1 eV or more lies 0.49 eV higher. But absorption is strong just above that gap, so the transition across the least direct gap doesn't describe the edge.", "Up to 8 eV, the mean ε₂, smoothed by 0.1 eV, has a peak of 21 at 2.3 eV.", "Light of 589 nm lies above the direct gap, so the index there is the real part of a complex one, which we haven't tested and which can change fast with the wavelength. The index doesn't rise from 656 nm to 486, where it is 4.66 and 3.66, so it has no Abbe number.", "Sunlight (AM1.5G) offers 53.5 mA/cm² above the band gap of 0.82 eV, of which a film 500 nm thick on a mirror, with no reflection at its front, absorbs 34.7 by direct transitions. With only the radiative loss of a perfect absorber with that gap, a film's efficiency would be 16.6%. With so indirect a gap a real film also absorbs with a phonon's help, as silicon does, and could be far more efficient.", "The onsets share the error of HSE06's gap. In our tests on 27 semiconductors to which it gave under 1 eV, HSE06 missed the measured gap by 0.2 eV on average.", "The remaining notes are on the crystal's structure and ground state.", "The crystal lies 79 meV per atom above another structure of this formula, a measured one (COD 9008328) in space group P4/nmm.", "At its size, the gap in r²SCAN is typically 20 to 40% too narrow, by our tests, and can be under half the real one."]}, "run_times": {"this_property": ["HSE06 single point with band energies (12 atoms, 54 k-points, bands at 5 k-points): 44 s on 16 vCPUs (AMD EPYC).", "r²SCAN single point with independent-particle optics (12 atoms, 5×5×5 k-mesh, 155 bands, k·p interpolation between the k-points): 53 s on 4 vCPUs (AMD EPYC).", "r²SCAN single point with independent-particle optics (12 atoms, 5×5×5 k-mesh, 1 k-point for the optics, 40 empty bands): 26 s on 4 vCPUs (AMD EPYC).", "Together these used 17 vCPU-minutes."]}}